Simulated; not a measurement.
{"formula": "V6GaGe", "space_group": "Pm-3", "property": "magnetic moments under pressure", "method": {"name": "r²SCAN, from cells of slightly less and more volume with the shape and atoms relaxed, at 0 K", "program": "dft", "known_error": "In our tests of r²SCAN on three strongly magnetic metals, the net moment's fall with pressure was within 12% of the measured one in two of them, but three times too small in YFe₂, and in 29 crystals whose d ln m/d ln V was 1 or more, another meta-GGA found no magnetic order in half, and typically differed by a factor of two in the rest."}, "caution": "Some of these results are doubtful; see the notes after them.", "values": {"log_moment_slope_with_log_volume": 9.92, "hydrostatic_bulk_modulus_GPa": 142}, "structure": {"cell": {"a": 4.768}, "sites": [["V", "6f", 0.251, 0, 0.5], ["Ga", "1a", 0, 0, 0], ["Ge", "1b", 0.5, 0.5, 0.5]], "relaxed_in": "r²SCAN", "starting_structure": "a calculated one from the Materials Project"}, "ground_state": {"method": "r²SCAN", "program": "dft", "energy_above_hull_meV_per_atom": 25, "magnetic_order": "antiferromagnetic", "kind_of_order_is_decided_in_this_method": false}, "notes_on_the_results": {"notes": ["With 2% less and more volume (steps of 0.02 in ln V), and the shape and atoms relaxed, in the same magnetic order, the pressure changes by +2.87 and −2.83 GPa, which is a bulk modulus of 142 GPa.", "The integral of the spin density's size, which is 0.62 μB per atom, changes by −23.76% when squeezed and by +15.91% when stretched, so d ln m/d ln V is 9.92.", "Its elastic constants didn't settle whether the structure is mechanically stable, and these results are for it with its symmetry kept.", "The remaining notes are on the crystal's structure and ground state.", "The magnetic order is undecided, since the lowest states are too close to rank with confidence. DFT often gives a metal weak moments that the real one lacks, so this one's may not be real.", "In its magnetic order, a distortion shifts atoms by up to 0.01 Å, which is averaged out in the structure that is given."]}, "run_times": {"this_property": ["r²SCAN relaxation in a fixed cell, 8 runs (16 atoms, 448 k-points, spin-polarised): from 44 s to 2.0 min (both of those: 2 steps) on 16 vCPUs, summing to 11 min."]}}